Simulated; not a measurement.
{"formula": "Re4Si7", "space_group": "Cm", "property": "relaxed structure and ground state", "method": {"name": "r²SCAN0", "program": "dft", "in_general": "The crystal is relaxed with density functional theory in a plane-wave PAW code, using r²SCAN0, a hybrid of r²SCAN with a quarter of exact exchange, with spin. DFT starts from a learned potential's guess (PET-MAD or PET-OMat) where that lies near the starting structure, and from the starting structure too where the guess goes far. A few collinear magnetic orders are tried wherever a moment survives, and the relaxation keeps the starting symmetry unless such an order lowers it. All this is at 0 K, for perfectly ordered crystals, without zero-point energy, spin–orbit coupling, a Hubbard U or long-range dispersion forces. Here r²SCAN relaxes each crystal first and searches its magnetic orders. r²SCAN0 then relaxes it again on a coarser k-mesh, and its energy is corrected to the usual mesh by the change that r²SCAN shows between the two. In HSE06, where we tested it, that leaves an error of about 2 meV per atom in an insulator, and up to 20 in a metal. Where both functionals give a crystal no moments and a gap of over 0.15 eV, and r²SCAN shows that the coarser mesh displaces its structure, that is corrected in the same way.", "caveats": ["The semiconductor called ReSi₂ lacks an eighth of that Si. This is Re₄Si₇, with those vacancies ordered."]}, "values": {"volume_Å3_per_atom": 13.42, "density_g_per_cm3": 10.59, "formation_energy_eV_per_atom": -0.596, "band_gap_eV": 1.06, "least_direct_gap_eV": 1.24, "magnetic_order": "none"}, "structure": {"cell": {"a": 23.02, "b": 3.116, "c": 8.241, "beta": 92.85}, "sites": [["Re", "2a", 0, 0, 0], ["Re", "2a", 0.1164, 0, 0.859], ["Re", "2a", 0.2459, 0, 0.7394], ["Re", "2a", 0.3712, 0, 0.6077], ["Re", "2a", 0.4974, 0, 0.4782], ["Re", "2a", 0.6222, 0, 0.3678], ["Re", "2a", 0.7461, 0, 0.2563], ["Re", "2a", 0.8706, 0, 0.1141], ["Si", "2a", 0.038, 0, 0.2845], ["Si", "2a", 0.0778, 0, 0.5739], ["Si", "2a", 0.173, 0, 0.1296], ["Si", "2a", 0.2034, 0, 0.4491], ["Si", "2a", 0.3287, 0, 0.3118], ["Si", "2a", 0.3421, 0, 0.8923], ["Si", "2a", 0.4526, 0, 0.1844], ["Si", "2a", 0.5306, 0, 0.78], ["Si", "2a", 0.5821, 0, 0.0715], ["Si", "2a", 0.6639, 0, 0.6774], ["Si", "2a", 0.7597, 0, 0.9702], ["Si", "2a", 0.7898, 0, 0.5456], ["Si", "2a", 0.9159, 0, 0.4166], ["Si", "2a", 0.9243, 0, 0.7926]], "relaxed_in": "r²SCAN0", "starting_structure": "a calculated one from the Materials Project", "before_relaxation": {"space_group": "Cm", "cell": {"a": 23.299, "b": 3.159, "c": 8.344, "beta": 92.85}, "sites": [["Re", "2a", 0, 0, 0], ["Re", "2a", 0.1162, 0, 0.8603], ["Re", "2a", 0.2461, 0, 0.7404], ["Re", "2a", 0.3714, 0, 0.6063], ["Re", "2a", 0.4967, 0, 0.479], ["Re", "2a", 0.6219, 0, 0.3702], ["Re", "2a", 0.746, 0, 0.2569], ["Re", "2a", 0.8705, 0, 0.114], ["Si", "2a", 0.0378, 0, 0.2848], ["Si", "2a", 0.0777, 0, 0.5751], ["Si", "2a", 0.1742, 0, 0.1253], ["Si", "2a", 0.2032, 0, 0.4507], ["Si", "2a", 0.3285, 0, 0.3119], ["Si", "2a", 0.3433, 0, 0.8905], ["Si", "2a", 0.4525, 0, 0.1844], ["Si", "2a", 0.5306, 0, 0.7798], ["Si", "2a", 0.5824, 0, 0.0745], ["Si", "2a", 0.6639, 0, 0.6784], ["Si", "2a", 0.7619, 0, 0.9712], ["Si", "2a", 0.7896, 0, 0.5455], ["Si", "2a", 0.9153, 0, 0.4139], ["Si", "2a", 0.9261, 0, 0.7871]]}}, "notes_on_the_results": {"notes": ["Relaxed Re₄Si₇: space group Cm, 22 atoms in the primitive cell, 13.42 Å³ per atom, 10.59 g/cm³", "Neighbours: Re1, Re3, Re4 and Re7 have 8 Si at 2.38 to 2.58 Å and 4 Re at 2.97 to 3.19 Å. Re2 and Re5 have 8 Si at 2.45 to 2.59 Å and 4 Re at 2.97 to 3.19 Å. Re6 has 10 Si at 2.50 to 2.81 Å and 4 Re (1 at 3.04, 1 at 3.06 and 2 at 3.12 Å). Re8 has 9 Si at 2.47 to 2.98 Å and 4 Re (2 at 3.12, 1 at 3.15 and 1 at 3.17 Å). Si1, Si4 and Si9 have 5 Re at 2.45 to 2.57 Å and 5 Si at 2.51 to 2.69 Å. Si2 has 5 Re (1 at 2.47, 2 at 2.52 and 2 at 2.56 Å) and 5 Si (1 at 2.51, 2 at 2.58 and 2 at 2.63 Å). Si3 has 5 Re (2 at 2.49, 1 at 2.53 and 2 at 2.81 Å) and 5 Si (2 at 2.63, 1 at 2.69 and 2 at 2.90 Å). Si5, Si7, Si10, Si12 and Si13 have 5 Re at 2.45 to 2.68 Å and 4 Si at 2.61 to 2.67 Å. Si6 has 4 Re (3 at 2.47 and 1 at 2.49 Å) and 4 Si (2 at 2.56 and 2 at 2.62 Å). Si8 has 5 Re (2 at 2.52 and 3 at 2.57 Å) and 5 Si (2 at 2.58, 1 at 2.63 and 2 at 2.91 Å). Si11 has 4 Re (1 at 2.39, 2 at 2.47 and 1 at 2.76 Å) and 4 Si (2 at 2.56 and 2 at 2.90 Å). Si14 has 4 Re (1 at 2.38, 2 at 2.46 and 1 at 2.98 Å) and 4 Si (2 at 2.62 and 2 at 2.91 Å).", "Formation energy: −0.596 eV per atom, from hcp Re (space group P6_3/mmc) and Si (space group Fd-3m).", "Magnetism: no moments. No lower state with moments came from a search in r²SCAN, or from a start with high spins in r²SCAN0.", "r²SCAN had relaxed the crystal to 13.68 Å³ per atom.", "Band gap (r²SCAN0): 1.06 eV, indirect, from the zone-boundary point k = (1, 0, 0) to a point near k = (0.99, 0.16, 0). The least direct gap is 1.24 eV, at the zone-boundary point k = (1, 0, 0). Here k is in the reciprocal axes of the conventional cell. On this structure r²SCAN has no gap."]}, "run_times": {"this_calculation": ["The learned potential PET-MAD, first guess at the structure, which DFT may not use (22 atoms): 14 s on 4 vCPUs (AMD EPYC).", "r²SCAN single point, 6 runs (22 atoms): from 15 s (40 k-points, spin-polarised) to 2.2 min (400 k-points) on 16 vCPUs (Intel Xeon), summing to 4.3 min.", "r²SCAN single point (22 atoms, 45 k-points): 16 s on 4 vCPUs (Intel Xeon).", "r²SCAN relaxation (22 atoms, 144 k-points, 6 steps): 36 s on 16 vCPUs (Intel Xeon).", "r²SCAN0 single point, 3 runs (22 atoms): from 57 s (80 k-points) to 2.7 min (45 k-points, spin-polarised) on 16 vCPUs (AMD EPYC), summing to 5.0 min.", "r²SCAN0 single point (22 atoms, 45 k-points, spin-polarised): 7.1 min on 16 vCPUs (AMD EPYC).", "r²SCAN0 relaxation (22 atoms, 45 k-points, 6 steps): 9.0 min on 16 vCPUs (Intel Xeon).", "r²SCAN single point with band energies, 3 runs (22 atoms, 225 k-points): from 20 s (bands at 31 k-points) to 62 s (bands at 301 k-points) on 16 vCPUs, summing to 2.1 min.", "r²SCAN0 single point with band energies (22 atoms, 80 k-points, bands at 4 k-points): 79 s on 16 vCPUs (AMD EPYC).", "Together these used 7.9 vCPU-hours."]}}